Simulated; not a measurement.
{"material": "amorphous SiO₂/largely crystalline HfO₂ with an oxide layer of 75% In and 25% Ti", "family": "dipole layers between amorphous silica and largely crystalline hafnia", "design": {"dopant": "In", "codopant": "Ti", "share": 25}, "added_cations_1e14_per_cm2": {"In": 5.44, "Ti": 1.81}, "method": "Learned potentials made this structure. NEP89 quenched the two films, and PET-MAD relaxed them, and then, with every mass set to 25 u, melted the middle of the stack at 5000 K, held it at 3200 K for 4.5 ps, cooled it to 1400 K in 9 ps and then to 100 K, and relaxed it. r²SCAN at 500 eV (PAW, Γ point, dipole correction) then relaxed it for up to 12 steps, towards 0.12 eV/Å. Atoms tagged 0 stayed where the potentials put them, and those tagged 2 moved as one body. The undoped stacks' and crystalline oxides' values were calculated beforehand in the DFT code, with the same PAW files. A threshold shift is the vacuum step of a blank, which is the same stack with a layer of HfO₂, less this stack's.", "check_against_measurements": "This method missed its check: for six elements, differences between mean shifts were 0.32 V off, where 0.25 was allowed and predicting no change gives 0.44. That supports a large change's direction, and not its size. The other quantities are unchecked. No measured shift was compared for In. Measured with Ti alone, in other stacks: about +0.25 V for 1 nm of its oxide (Maeng et al., Applied Physics Letters 96, 082905, 2010).", "limits": "There is no silicon channel, gate metal or fixed charge, and the layer was put at the interface by hand. The potentials have no explicit long-range electrostatics. PET-MAD's energies favour large dipoles more than r²SCAN's do, so it probably exaggerates differences between layers. The slab's free faces can set its gap. The melt's height is fixed by an assumed volume for each oxide, which the added thickness mostly repeats.", "note": "This is one small glass. Its step scatters from glass to glass by 0.6 to 1.2 V, depending on the layer, so only the mean of many is a prediction. A state's shares are as the DFT code divides it among the atoms, and another division would give other shares.", "zero_of_the_shifts": "The blank only adds HfO₂ to HfO₂, which should shift nothing, yet its vacuum step lies 0.26 ± 0.05 V from that of the stack with no layer, for an unknown cause. So the zero of these shifts is unsure by about that much, and those from the blank were mostly more negative than the measured ones. This layer's mean shift is negative from the blank and positive from the stack with no layer, so the calculation doesn't show which way it moves a threshold.", "threshold_shift_of_all_cells_V": {"mean": -0.043, "standard_error": 0.065, "cells": 127, "mean_from_the_stack_with_no_layer": 0.22}, "r2SCAN": {"vacuum_step_hafnia_less_silica_eV": -2.653, "slab_gap_eV": 2.984, "highest_filled_state_shares": {"O": 0.95, "Si": 0.03, "Hf": 0.0, "In": 0.02, "Ti": 0.0}, "lowest_empty_state_shares": {"O": 0.28, "Si": 0.01, "Hf": 0.04, "In": 0.11, "Ti": 0.56}, "threshold_shift_V": 0.709, "largest_force_left_eV_per_angstrom": 0.107, "dopants": {"In": {"effective_coordination_number": 4.57, "oxygen_bond_angstrom": 2.1, "share_of_its_oxygens_on_Si": 0.55, "share_of_its_oxygens_on_Hf": 0.45}, "Ti": {"effective_coordination_number": 4.69, "oxygen_bond_angstrom": 1.901, "share_of_its_oxygens_on_Si": 0.3, "share_of_its_oxygens_on_Hf": 0.7}}, "Si_O_Si_bridges": 41, "oxygens_on_one_Si": 14, "O_O_bonds": 0}, "structure_from_the_learned_potentials": {"cell_angstrom": [10.5, 10.5, 29.0], "elements": "O O O O O Si Si O Si Si Si Si O O O O O O Si O O O Si O Si Si O Si Si O O O O O O Si O O O O Si O O O O Si Si Si O O O Si Si Si O O O O O O O Si O O O Si O O Si Si O O Hf Hf O Hf Hf O Hf O O O O O Hf O O O O Hf O O Hf Hf Hf Hf Hf O Hf O O Hf Hf O O O O O O O O Hf O O Hf O Hf O O O O O Hf O O Hf O O O O O Hf O O O O Hf O Hf O O O Hf O O O O O O O O In In In Ti O O O O O In O In Ti In", "tags": "111000101010110100111100010011000101110011101011010100111101110001110000212121122211121111122121111122212111222222222221211111122122211121121222111111111111111111111", "positions_angstrom": [[7.966, 0.268, 10.458], [1.256, 7.755, 9.666], [1.082, 8.288, 12.303], [3.056, 2.138, 5.32], [9.836, 2.84, 7.613], [6.588, 8.017, 8.57], [8.398, 7.567, 14.172], [6.633, 6.939, 7.366], [2.761, 8.229, 9.368], [5.746, 5.693, 6.878], [4.438, 2.813, 11.201], [9.728, 3.36, 6.059], [9.88, 9.162, 10.134], [0.701, 2.585, 14.918], [7.892, 8.933, 8.415], [3.326, 9.222, 13.433], [4.562, 0.267, 6.488], [6.863, 2.815, 7.553], [6.696, 7.038, 11.666], [1.481, 10.398, 11.071], [8.106, 1.588, 12.921], [6.621, 7.489, 10.091], [1.737, 2.535, 6.154], [1.404, 1.349, 7.23], [3.181, 6.99, 6.733], [0.703, 6.259, 10.0], [0.522, 5.616, 8.562], [4.098, 9.515, 7.354], [0.253, 9.411, 11.474], [5.377, 7.506, 12.405], [2.936, 9.624, 8.506], [5.341, 8.984, 8.243], [10.031, 4.957, 6.184], [9.06, 0.944, 16.119], [1.696, 6.51, 6.332], [1.623, 1.484, 10.884], [3.398, 8.361, 10.848], [2.956, 6.616, 12.829], [3.284, 7.019, 8.368], [5.412, 4.876, 8.239], [10.238, 8.158, 16.308], [0.609, 1.856, 9.68], [3.932, 4.25, 11.774], [1.871, 3.975, 6.922], [5.248, 2.038, 12.379], [6.883, 3.196, 5.958], [2.665, 5.191, 12.147], [1.622, 2.829, 13.586], [3.531, 8.483, 6.231], [3.146, 1.958, 10.682], [0.426, 2.668, 5.198], [2.745, 8.152, 12.337], [5.512, 3.273, 8.353], [0.095, 1.511, 8.185], [9.836, 6.259, 10.785], [7.013, 5.463, 11.735], [1.844, 5.395, 10.778], [7.01, 7.535, 15.03], [6.562, 4.777, 5.829], [6.771, 10.156, 12.829], [9.623, 10.086, 12.456], [8.781, 9.948, 9.265], [9.449, 0.382, 8.088], [4.343, 6.039, 6.153], [8.344, 2.953, 5.351], [8.149, 0.18, 12.081], [5.429, 2.904, 9.918], [9.681, 3.789, 13.399], [0.892, 5.282, 7.024], [4.426, 1.811, 6.111], [4.299, 2.592, 7.534], [5.72, 2.302, 5.263], [7.326, 1.801, 23.372], [0.385, 2.693, 19.678], [2.073, 0.657, 23.791], [0.07, 8.288, 19.62], [3.825, 1.808, 23.371], [5.561, 9.414, 20.241], [8.985, 0.51, 17.978], [2.07, 5.911, 23.799], [0.322, 3.061, 21.793], [9.073, 8.351, 23.741], [3.422, 6.587, 18.522], [1.299, 8.271, 16.02], [3.785, 3.033, 19.729], [5.577, 0.657, 23.795], [7.493, 4.576, 18.162], [2.092, 4.285, 20.123], [2.178, 1.707, 20.064], [7.444, 3.18, 19.624], [9.019, 1.836, 19.61], [0.32, 5.586, 21.985], [3.82, 7.061, 23.369], [2.48, 0.375, 18.564], [9.073, 9.718, 22.262], [9.293, 5.488, 18.38], [7.273, 8.599, 19.568], [9.1, 4.331, 20.174], [2.021, 5.266, 18.104], [9.975, 9.038, 17.705], [9.07, 5.909, 23.802], [0.322, 1.804, 23.372], [5.574, 9.722, 22.266], [5.576, 3.908, 20.126], [5.572, 5.913, 23.798], [0.648, 6.523, 19.015], [3.152, 3.58, 17.923], [8.738, 7.144, 19.429], [7.325, 0.336, 21.974], [5.572, 3.099, 23.746], [9.073, 3.096, 23.754], [2.072, 9.725, 22.263], [2.069, 8.352, 23.735], [0.322, 8.312, 21.782], [7.323, 7.058, 23.371], [0.322, 0.339, 21.976], [9.072, 4.468, 22.28], [7.332, 3.059, 21.793], [5.569, 8.353, 23.741], [5.92, 7.413, 18.643], [3.823, 8.313, 21.783], [1.856, 4.93, 16.12], [9.081, 2.35, 14.683], [2.024, 9.212, 19.822], [1.06, 2.118, 12.258], [5.504, 0.65, 17.264], [0.232, 4.032, 18.182], [7.327, 8.308, 21.785], [3.822, 5.585, 21.986], [4.387, 1.302, 18.883], [3.826, 0.339, 21.979], [5.572, 4.473, 22.277], [2.074, 3.098, 23.746], [0.53, 1.007, 18.339], [8.781, 3.869, 16.024], [9.324, 6.254, 14.022], [0.321, 7.06, 23.368], [7.169, 9.912, 17.997], [4.066, 8.177, 19.466], [9.071, 0.652, 23.792], [9.064, 9.632, 20.099], [7.324, 5.585, 21.985], [2.07, 4.472, 22.275], [3.824, 3.061, 21.79], [5.165, 2.492, 16.53], [6.987, 2.625, 14.801], [5.565, 0.213, 15.134], [5.838, 4.984, 16.116], [4.434, 8.102, 15.644], [2.908, 0.743, 16.571], [9.811, 6.589, 16.68], [5.506, 8.756, 13.967], [3.127, 2.89, 15.99], [8.938, 5.172, 12.188], [6.8, 3.583, 16.491], [9.326, 8.625, 15.036], [3.994, 9.481, 18.002], [7.091, 1.963, 17.948], [7.952, 7.795, 12.588], [1.728, 4.448, 13.271], [2.872, 9.417, 15.499], [3.099, 2.366, 14.039], [0.03, 4.966, 15.135], [6.23, 1.347, 13.705], [5.699, 6.91, 16.642]]}, "structure_after_r2SCAN": {"cell_angstrom": [10.5, 10.5, 29.0], "elements": "O O O O O Si Si O Si Si Si Si O O O O O O Si O O O Si O Si Si O Si Si O O O O O O Si O O O O Si O O O O Si Si Si O O O Si Si Si O O O O O O O Si O O O Si O O Si Si O O Hf Hf O Hf Hf O Hf O O O O O Hf O O O O Hf O O Hf Hf Hf Hf Hf O Hf O O Hf Hf O O O O O O O O Hf O O Hf O Hf O O O O O Hf O O Hf O O O O O Hf O O O O Hf O Hf O O O Hf O O O O O O O O In In In Ti O O O O O In O In Ti In", "tags": "111000101010110100111100010011000101110011101011010100111101110001110000212121122211121111122121111122212111222222222221211111122122211121121222111111111111111111111", "positions_angstrom": [[7.954, 0.273, 10.433], [1.235, 7.787, 9.624], [1.057, 8.272, 12.279], [3.056, 2.138, 5.32], [9.836, 2.84, 7.613], [6.588, 8.017, 8.57], [8.357, 7.548, 14.092], [6.633, 6.939, 7.366], [2.752, 8.228, 9.35], [5.746, 5.693, 6.878], [4.399, 2.825, 11.181], [9.728, 3.36, 6.059], [9.861, 9.158, 10.121], [0.64, 2.612, 14.878], [7.892, 8.933, 8.415], [3.304, 9.231, 13.37], [4.562, 0.267, 6.488], [6.863, 2.815, 7.553], [6.658, 6.994, 11.631], [1.473, 10.38, 11.05], [8.062, 1.568, 12.881], [6.594, 7.471, 10.075], [1.737, 2.535, 6.154], [1.404, 1.349, 7.23], [3.181, 6.99, 6.733], [0.692, 6.295, 9.977], [0.522, 5.616, 8.562], [4.098, 9.515, 7.354], [0.236, 9.401, 11.453], [5.338, 7.436, 12.384], [2.936, 9.624, 8.506], [5.341, 8.984, 8.243], [10.031, 4.957, 6.184], [8.972, 0.924, 16.013], [1.696, 6.51, 6.332], [1.588, 1.468, 10.873], [3.38, 8.327, 10.833], [2.92, 6.61, 12.848], [3.284, 7.019, 8.368], [5.412, 4.876, 8.239], [10.181, 8.171, 16.209], [0.579, 1.859, 9.68], [3.909, 4.262, 11.76], [1.871, 3.975, 6.922], [5.202, 2.025, 12.346], [6.883, 3.196, 5.958], [2.639, 5.202, 12.126], [1.541, 2.822, 13.522], [3.531, 8.483, 6.231], [3.098, 1.979, 10.683], [0.426, 2.668, 5.198], [2.716, 8.132, 12.312], [5.512, 3.273, 8.353], [0.095, 1.511, 8.185], [9.826, 6.314, 10.762], [6.975, 5.421, 11.696], [1.845, 5.449, 10.754], [6.992, 7.522, 14.987], [6.562, 4.777, 5.829], [6.746, 10.134, 12.785], [9.604, 10.076, 12.438], [8.776, 9.952, 9.25], [9.449, 0.382, 8.088], [4.343, 6.039, 6.153], [8.344, 2.953, 5.351], [8.133, 0.161, 12.048], [5.41, 2.904, 9.918], [9.62, 3.761, 13.308], [0.892, 5.282, 7.024], [4.426, 1.811, 6.111], [4.299, 2.592, 7.534], [5.72, 2.302, 5.263], [7.167, 1.782, 23.223], [0.243, 2.695, 19.528], [1.914, 0.639, 23.643], [-0.076, 8.267, 19.48], [3.666, 1.789, 23.223], [5.409, 9.402, 20.094], [8.846, 0.506, 17.869], [1.911, 5.892, 23.651], [0.164, 3.042, 21.644], [8.914, 8.332, 23.592], [3.316, 6.572, 18.374], [1.258, 8.309, 16.03], [3.643, 3.009, 19.589], [5.419, 0.639, 23.646], [7.329, 4.58, 18.023], [1.946, 4.275, 19.987], [2.03, 1.7, 19.922], [7.298, 3.179, 19.477], [8.885, 1.841, 19.496], [0.162, 5.568, 21.836], [3.662, 7.042, 23.221], [2.327, 0.37, 18.419], [8.915, 9.7, 22.114], [9.149, 5.471, 18.21], [7.127, 8.577, 19.425], [8.95, 4.335, 20.019], [1.888, 5.281, 17.978], [9.835, 9.04, 17.589], [8.912, 5.89, 23.654], [0.163, 1.785, 23.224], [5.416, 9.704, 22.118], [5.428, 3.898, 19.99], [5.414, 5.895, 23.65], [0.507, 6.501, 18.908], [3.004, 3.575, 17.803], [8.598, 7.134, 19.257], [7.167, 0.317, 21.826], [5.414, 3.081, 23.598], [8.915, 3.077, 23.606], [1.913, 9.706, 22.114], [1.911, 8.334, 23.586], [0.163, 8.294, 21.634], [7.165, 7.04, 23.223], [0.163, 0.321, 21.828], [8.914, 4.45, 22.131], [7.174, 3.04, 21.645], [5.41, 8.335, 23.592], [5.778, 7.384, 18.533], [3.665, 8.294, 21.634], [1.79, 4.98, 16.002], [9.019, 2.367, 14.614], [1.88, 9.204, 19.686], [0.963, 2.077, 12.228], [5.381, 0.635, 17.159], [0.103, 4.032, 18.032], [7.169, 8.289, 21.636], [3.663, 5.567, 21.838], [4.245, 1.281, 18.765], [3.668, 0.32, 21.83], [5.414, 4.455, 22.128], [1.916, 3.08, 23.598], [0.386, 1.016, 18.204], [8.689, 3.906, 15.933], [9.272, 6.233, 13.912], [0.162, 7.042, 23.22], [7.029, 9.892, 17.866], [3.916, 8.169, 19.324], [8.913, 0.634, 23.644], [8.913, 9.619, 19.96], [7.166, 5.566, 21.837], [1.911, 4.453, 22.127], [3.666, 3.042, 21.641], [5.06, 2.493, 16.441], [6.926, 2.605, 14.726], [5.488, 0.192, 15.066], [5.686, 4.959, 15.93], [4.381, 8.088, 15.552], [2.82, 0.764, 16.455], [9.751, 6.6, 16.561], [5.48, 8.732, 13.897], [3.05, 2.91, 15.869], [8.915, 5.139, 12.072], [6.674, 3.588, 16.359], [9.315, 8.615, 14.906], [3.842, 9.461, 17.856], [6.98, 1.941, 17.832], [7.897, 7.79, 12.522], [1.66, 4.438, 13.197], [2.832, 9.416, 15.416], [3.021, 2.346, 13.936], [-0.022, 4.969, 15.021], [6.176, 1.313, 13.649], [5.601, 6.86, 16.539]]}, "run_times": ["melt and quench of 2 cells with the learned potential PET-MAD, 64 runs (165 atoms): 2,012 to 5,506 s each on 4 vCPUs (AMD EPYC, Intel Xeon).", "r²SCAN relaxation, 127 runs (165 atoms): 102 to 1,129 s each on 16 vCPUs (AMD EPYC, Intel Xeon).", "HSE06 single point, 4 runs (165 atoms): 474 to 1,427 s each on 16 vCPUs (AMD EPYC, Intel Xeon)."]}